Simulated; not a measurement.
{"formula": "Ca2RhO3", "space_group": "Immm", "property": "band gap", "method": {"name": "HSE06, without phonons or spin–orbit coupling", "program": "dft", "known_error": "In our tests HSE06 and r²SCAN disagreed on which magnets are half-metals, as on Co₂MnSi and Co₂FeSi, and we have no test of one spin's gap against measurement."}, "notes": ["HSE06 exaggerates a metal's splitting of the spins, and can make a half-metal of one that really has no such gap, or no moments.", "The calculation keeps the crystal's symmetry, so it could miss a gap that needs orbitals or charges to order, or atoms to pair.", "Spin–orbit coupling, which is left out, can open a gap in a partly filled 4d or 5d shell.", "An atomic sphere holds only a third to three quarters of a 4d or 5d ion's spin.", "The remaining notes are on the crystal's structure and ground state.", "Without a U, r²SCAN can turn an insulating oxide or halide with moments into a metal.", "r²SCAN can give a metal moments that are too large, or that the real one lacks, and can choose the wrong order."], "caution": "The crystal's structure or ground state is in some doubt; see the notes after the results.", "values": {"band_gap_eV": 0.0, "gap_of_one_spin_eV": 2.41, "sizes_of_the_largest_moments_within_atomic_spheres_μB": {"Rh": 0.65, "O": 0.23}}, "structure": {"cell": {"a": 3.267, "b": 3.808, "c": 12.477}, "sites": [["Ca", "4i", 0, 0, 0.3481], ["Rh", "2a", 0, 0, 0], ["O", "2d", 0.5, 0, 0.5], ["O", "4i", 0, 0, 0.1658]], "relaxed_in": "r²SCAN", "starting_structure": "a calculated one from the Alexandria database"}, "ground_state": {"method": "r²SCAN", "program": "dft", "energy_above_hull_meV_per_atom": 89, "band_gap_eV": 0.0, "magnetic_order": "ferromagnetic", "kind_of_order_is_decided_in_this_method": false}, "notes_on_the_results": {"notes": ["It is a half-metal in HSE06: the majority spin has a gap of 2.41 eV, with the Fermi level about 0.6 eV above the gap's lower edge.", "In r²SCAN it is a half-metal too.", "The remaining notes are on the crystal's structure and ground state.", "The magnetic order is undecided, since the lowest states are too close to rank with confidence.", "The ground state leaves out spin–orbit coupling, which is strong on Rh, and can change or remove the moments, and with them the order and any gap."]}, "run_times": {"this_property": ["HSE06 single point with band energies, 2 runs (6 atoms, 243 k-points, bands at 9 k-points, spin-polarised): 20 to 27 s each on 16 vCPUs (AMD EPYC).", "PBEsol+U single point, 3 runs (6 atoms, 40 k-points, spin-polarised): 5 s each on 4 vCPUs, summing to 15 s.", "PBEsol+U search for the lowest filling of the orbitals (6 atoms, 40 k-points, spin-polarised, light settings): 6 s on 4 vCPUs (AMD EPYC).", "PBEsol+U single point (6 atoms, 40 k-points, spin-polarised): 5 s on 4 vCPUs (AMD EPYC).", "Together these used 14 vCPU-minutes."]}}